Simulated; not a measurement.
{"formula": "In(NO3)3", "space_group": "Cc", "property": "Raman spectrum", "method": {"name": "harmonic modes at Γ, from force constants, Born charges and Raman tensors by perturbation theory in r²SCAN, with Placzek's formula for a powder's areas at 532 nm and 300 K, off resonance", "program": "The DFT code, with our own scripts for the modes, their symmetries and their areas", "known_error": "In our tests on 40 insulators, half of 110 measured Raman lines were met within 1.4%, and nine in ten within 7%; the line of largest area was the one that is measured strongest in 8 of 10 crystals (whose spectra we took from memory), and no efficiency was set against a measured one."}, "notes": ["Strongest means of largest area. Widths aren't calculated, and a narrow line may stand taller.", "Only a few kinds of bond are examined in naming a mode's motion, so it may also stretch others.", "Stability away from Γ wasn't calculated.", "The remaining notes are on the crystal's structure and ground state.", "The gap in r²SCAN is typically 20 to 30% too narrow, by our tests."], "caution": "Some of these results are doubtful; see the notes after them.", "values": {"lines_allowed_by_symmetry": 75, "strongest_line_cm-1": 1094, "strongest_line_percent_of_area": 11, "strongest_line_efficiency_1e-9_per_cm_per_sr": 41, "total_efficiency_1e-9_per_cm_per_sr": 380, "lines": [{"frequency_cm-1": 43, "symmetry": "A″", "area_percent_of_strongest": null, "kinetic_energy_and_motion": "O 80%, N 19%; shifts NO₃ groups"}, {"frequency_cm-1": 51, "symmetry": "A′", "area_percent_of_strongest": 14, "kinetic_energy_and_motion": "O 80%, N 18%; shifts NO₃ groups"}, {"frequency_cm-1": 63, "symmetry": "A″", "area_percent_of_strongest": 37, "kinetic_energy_and_motion": "O 80%, N 16%; shifts NO₃ groups"}, {"frequency_cm-1": 77, "symmetry": "A′", "area_percent_of_strongest": 86, "kinetic_energy_and_motion": "O 82%, N 17%; shifts NO₃ groups"}, {"frequency_cm-1": 82, "symmetry": "A″", "area_percent_of_strongest": 7, "kinetic_energy_and_motion": "O 72%, In 17%"}, {"frequency_cm-1": 83, "symmetry": "A′", "area_percent_of_strongest": 5, "kinetic_energy_and_motion": "O 58%, In 28%; shifts NO₃ groups"}, {"frequency_cm-1": 92, "symmetry": "A′", "area_percent_of_strongest": 24, "kinetic_energy_and_motion": "O 76%, In 16%"}, {"frequency_cm-1": 97, "symmetry": "A″", "area_percent_of_strongest": 32, "kinetic_energy_and_motion": "O 79%, In 16%; turns NO₃ groups"}, {"frequency_cm-1": 102, "symmetry": "A″", "area_percent_of_strongest": 9, "kinetic_energy_and_motion": "O 63%, In 27%"}, {"frequency_cm-1": 116, "symmetry": "A″", "area_percent_of_strongest": 17, "kinetic_energy_and_motion": "O 75%"}, {"frequency_cm-1": 117, "symmetry": "A′", "area_percent_of_strongest": 23, "kinetic_energy_and_motion": "O 72%, In 18%"}, {"frequency_cm-1": 125, "symmetry": "A′", "area_percent_of_strongest": 35, "kinetic_energy_and_motion": "O 78%"}, {"frequency_cm-1": 128, "symmetry": "A″", "area_percent_of_strongest": 8, "kinetic_energy_and_motion": "O 60%, In 27%"}, {"frequency_cm-1": 130, "symmetry": "A′", "area_percent_of_strongest": 8, "kinetic_energy_and_motion": "O 65%, In 28%"}, {"frequency_cm-1": 133, "symmetry": "A″", "area_percent_of_strongest": 33, "kinetic_energy_and_motion": "O 94%; turns NO₃ groups"}, {"frequency_cm-1": 134, "symmetry": "A′", "area_percent_of_strongest": 7, "kinetic_energy_and_motion": "O 71%, In 16%"}, {"frequency_cm-1": 140, "symmetry": "A′", "area_percent_of_strongest": 17, "kinetic_energy_and_motion": "O 86%; turns NO₃ groups"}, {"frequency_cm-1": 142, "symmetry": "A″", "area_percent_of_strongest": 4, "kinetic_energy_and_motion": "O 61%, In 32%"}, {"frequency_cm-1": 154, "symmetry": "A′", "area_percent_of_strongest": 59, "kinetic_energy_and_motion": "O 89%; turns NO₃ groups"}, {"frequency_cm-1": 162, "symmetry": "A″", "area_percent_of_strongest": 3, "kinetic_energy_and_motion": "O 85%; shifts NO₃ groups"}, {"frequency_cm-1": 167, "symmetry": "A″", "area_percent_of_strongest": 3, "kinetic_energy_and_motion": "O 76%"}, {"frequency_cm-1": 170, "symmetry": "A′", "area_percent_of_strongest": 23, "kinetic_energy_and_motion": "O 81%"}, {"frequency_cm-1": 176, "symmetry": "A″", "area_percent_of_strongest": 7, "kinetic_energy_and_motion": "O 74%; shifts NO₃ groups"}, {"frequency_cm-1": 184, "symmetry": "A′", "area_percent_of_strongest": 6, "kinetic_energy_and_motion": "O 92%; turns NO₃ groups"}, {"frequency_cm-1": 190, "symmetry": "A″", "area_percent_of_strongest": 2, "kinetic_energy_and_motion": "O 91%; turns NO₃ groups"}, {"frequency_cm-1": 195, "symmetry": "A′", "area_percent_of_strongest": 19, "kinetic_energy_and_motion": "O 87%; turns NO₃ groups"}, {"frequency_cm-1": 196, "symmetry": "A″", "area_percent_of_strongest": 10, "kinetic_energy_and_motion": "O 85%; turns NO₃ groups"}, {"frequency_cm-1": 210, "symmetry": "A″", "area_percent_of_strongest": 2, "kinetic_energy_and_motion": "O 83%; turns NO₃ groups"}, {"frequency_cm-1": 216, "symmetry": "A′", "area_percent_of_strongest": 6, "kinetic_energy_and_motion": "O 81%; shifts NO₃ groups"}, {"frequency_cm-1": 220, "symmetry": "A′", "area_percent_of_strongest": 12, "kinetic_energy_and_motion": "O 95%; turns NO₃ groups"}, {"frequency_cm-1": 225, "symmetry": "A″", "area_percent_of_strongest": 3, "kinetic_energy_and_motion": "O 95%; turns NO₃ groups"}, {"frequency_cm-1": 244, "symmetry": "A″", "area_percent_of_strongest": 3, "kinetic_energy_and_motion": "O 68%, In 27%; stretches In–O"}, {"frequency_cm-1": 245, "symmetry": "A′", "area_percent_of_strongest": 13, "kinetic_energy_and_motion": "O 67%, In 22%; shifts NO₃ groups"}, {"frequency_cm-1": 253, "symmetry": "A′", "area_percent_of_strongest": 68, "kinetic_energy_and_motion": "O 93%; turns NO₃ groups"}, {"frequency_cm-1": 264, "symmetry": "A″", "area_percent_of_strongest": 3, "kinetic_energy_and_motion": "O 74%, In 23%; turns NO₃ groups"}, {"frequency_cm-1": 272, "symmetry": "A′", "area_percent_of_strongest": 5, "kinetic_energy_and_motion": "O 71%, In 22%; stretches In–O"}, {"frequency_cm-1": 275, "symmetry": "A″", "area_percent_of_strongest": 2, "kinetic_energy_and_motion": "O 71%, N 17%; shifts NO₃ groups"}, {"frequency_cm-1": 334, "symmetry": "A′", "area_percent_of_strongest": 2, "kinetic_energy_and_motion": "O 79%; stretches In–O"}, {"frequency_cm-1": 355, "symmetry": "A″", "area_percent_of_strongest": 3, "kinetic_energy_and_motion": "O 81%; stretches In–O"}, {"frequency_cm-1": 712, "symmetry": "A″", "area_percent_of_strongest": "<1", "kinetic_energy_and_motion": "O 95%; bends NO₃ groups"}, {"frequency_cm-1": 713, "symmetry": "A′", "area_percent_of_strongest": 2, "kinetic_energy_and_motion": "O 95%; bends NO₃ groups"}, {"frequency_cm-1": 716, "symmetry": "A″", "area_percent_of_strongest": "<1", "kinetic_energy_and_motion": "O 94%; bends NO₃ groups"}, {"frequency_cm-1": 718, "symmetry": "A′", "area_percent_of_strongest": 8, "kinetic_energy_and_motion": "O 95%; bends NO₃ groups"}, {"frequency_cm-1": 721, "symmetry": "A″", "area_percent_of_strongest": 4, "kinetic_energy_and_motion": "O 94%; bends NO₃ groups"}, {"frequency_cm-1": 722, "symmetry": "A′", "area_percent_of_strongest": 7, "kinetic_energy_and_motion": "O 94%; bends NO₃ groups"}, {"frequency_cm-1": 760, "symmetry": "A′", "area_percent_of_strongest": 37, "kinetic_energy_and_motion": "O 92%; bends NO₃ groups"}, {"frequency_cm-1": 762, "symmetry": "A″", "area_percent_of_strongest": 1, "kinetic_energy_and_motion": "O 92%; bends NO₃ groups"}, {"frequency_cm-1": 788, "symmetry": "A′", "area_percent_of_strongest": 10, "kinetic_energy_and_motion": "O 90%; bends NO₃ groups"}, {"frequency_cm-1": 789, "symmetry": "A″", "area_percent_of_strongest": 3, "kinetic_energy_and_motion": "O 91%; bends NO₃ groups"}, {"frequency_cm-1": 792, "symmetry": "A″", "area_percent_of_strongest": 3, "kinetic_energy_and_motion": "O 93%; bends NO₃ groups"}, {"frequency_cm-1": 794, "symmetry": "A″", "area_percent_of_strongest": 1, "kinetic_energy_and_motion": "N 77%, O 23%; bends NO₃ groups"}, {"frequency_cm-1": 795, "symmetry": "A′", "area_percent_of_strongest": 16, "kinetic_energy_and_motion": "O 82%, N 18%; bends NO₃ groups"}, {"frequency_cm-1": 795, "symmetry": "A′", "area_percent_of_strongest": 6, "kinetic_energy_and_motion": "N 66%, O 34%; bends NO₃ groups"}, {"frequency_cm-1": 797, "symmetry": "A′", "area_percent_of_strongest": "<1", "kinetic_energy_and_motion": "N 75%, O 25%; bends NO₃ groups"}, {"frequency_cm-1": 798, "symmetry": "A″", "area_percent_of_strongest": "<1", "kinetic_energy_and_motion": "N 75%, O 25%; bends NO₃ groups"}, {"frequency_cm-1": 804, "symmetry": "A″", "area_percent_of_strongest": "<1", "kinetic_energy_and_motion": "N 75%, O 25%; bends NO₃ groups"}, {"frequency_cm-1": 804, "symmetry": "A′", "area_percent_of_strongest": 1, "kinetic_energy_and_motion": "N 74%, O 26%; bends NO₃ groups"}, {"frequency_cm-1": 1071, "symmetry": "A″", "area_percent_of_strongest": 7, "kinetic_energy_and_motion": "O 96%; stretches N–O symmetrically"}, {"frequency_cm-1": 1074, "symmetry": "A′", "area_percent_of_strongest": 26, "kinetic_energy_and_motion": "O 97%; stretches N–O symmetrically"}, {"frequency_cm-1": 1088, "symmetry": "A″", "area_percent_of_strongest": 12, "kinetic_energy_and_motion": "O 100%; stretches N–O symmetrically"}, {"frequency_cm-1": 1088, "symmetry": "A′", "area_percent_of_strongest": 22, "kinetic_energy_and_motion": "O 100%; stretches N–O symmetrically"}, {"frequency_cm-1": 1093, "symmetry": "A″", "area_percent_of_strongest": 4, "kinetic_energy_and_motion": "O 100%; stretches N–O symmetrically"}, {"frequency_cm-1": 1094, "symmetry": "A′", "area_percent_of_strongest": 100, "kinetic_energy_and_motion": "O 100%; stretches N–O symmetrically"}, {"frequency_cm-1": 1266, "symmetry": "A′", "area_percent_of_strongest": 2, "kinetic_energy_and_motion": "N 76%, O 24%; stretches N–O antisymmetrically"}, {"frequency_cm-1": 1286, "symmetry": "A″", "area_percent_of_strongest": "<1", "kinetic_energy_and_motion": "N 74%, O 26%; stretches N–O antisymmetrically"}, {"frequency_cm-1": 1359, "symmetry": "A′", "area_percent_of_strongest": 5, "kinetic_energy_and_motion": "N 71%, O 29%; stretches N–O antisymmetrically"}, {"frequency_cm-1": 1381, "symmetry": "A′", "area_percent_of_strongest": 7, "kinetic_energy_and_motion": "N 69%, O 31%; stretches N–O antisymmetrically"}, {"frequency_cm-1": 1386, "symmetry": "A″", "area_percent_of_strongest": 3, "kinetic_energy_and_motion": "N 69%, O 31%; stretches N–O antisymmetrically"}, {"frequency_cm-1": 1391, "symmetry": "A″", "area_percent_of_strongest": 6, "kinetic_energy_and_motion": "N 70%, O 30%; stretches N–O antisymmetrically"}, {"frequency_cm-1": 1422, "symmetry": "A′", "area_percent_of_strongest": 2, "kinetic_energy_and_motion": "N 72%, O 28%; stretches N–O antisymmetrically"}, {"frequency_cm-1": 1426, "symmetry": "A″", "area_percent_of_strongest": 1, "kinetic_energy_and_motion": "N 72%, O 28%; stretches N–O antisymmetrically"}, {"frequency_cm-1": 1454, "symmetry": "A′", "area_percent_of_strongest": 7, "kinetic_energy_and_motion": "N 71%, O 29%; stretches N–O antisymmetrically"}, {"frequency_cm-1": 1489, "symmetry": "A″", "area_percent_of_strongest": 2, "kinetic_energy_and_motion": "N 71%, O 29%; stretches N–O antisymmetrically"}, {"frequency_cm-1": 1528, "symmetry": "A′", "area_percent_of_strongest": 1, "kinetic_energy_and_motion": "N 65%, O 35%; stretches N–O antisymmetrically"}, {"frequency_cm-1": 1538, "symmetry": "A″", "area_percent_of_strongest": 12, "kinetic_energy_and_motion": "N 65%, O 35%; stretches N–O antisymmetrically"}], "optical_modes_by_where_symmetry_allows_them": {"Raman and infrared": "37A′ + 38A″"}, "mean_electronic_permittivity": 2.32}, "structure": {"cell": {"a": 13.713, "b": 7.641, "c": 8.842, "beta": 122.23}, "sites": [["In", "4a", 0, 0.2292, 0], ["N", "4a", 0.0294, 0.4918, 0.7616], ["N", "4a", 0.2309, 0.162, 0.1845], ["N", "4a", 0.4321, 0.4388, 0.6996], ["O", "4a", 0.0424, 0.3321, 0.8116], ["O", "4a", 0.0559, 0.3864, 0.3635], ["O", "4a", 0.1615, 0.0593, 0.0649], ["O", "4a", 0.1908, 0.2958, 0.2156], ["O", "4a", 0.3361, 0.1312, 0.2678], ["O", "4a", 0.3648, 0.3312, 0.5858], ["O", "4a", 0.4074, 0.5103, 0.8023], ["O", "4a", 0.4879, 0.0118, 0.5952], ["O", "4a", 0.5246, 0.4723, 0.7075]], "relaxed_in": "r²SCAN", "starting_structure": "a calculated one from the Alexandria database"}, "ground_state": {"method": "r²SCAN", "program": "dft", "energy_above_hull_meV_per_atom": 0, "magnetic_order": "none"}, "notes_on_the_results": {"notes": ["Its lines under 50 cm⁻¹ aren't counted among the strongest, in the shares or in the efficiencies. They lie close to the laser's own line, and their areas go nearly as the inverse square of an unsure frequency. As calculated, and in percent of the strongest line above 50 cm⁻¹, the area is 8 at 43 cm⁻¹.", "The line at 77 cm⁻¹ is 86% as strong as the strongest, so a small error could make them change places.", "In the vibration at 1094 cm⁻¹, with the largest move of an atom taken as 0.1 Å, the first-order changes of length include +0.01 to +0.11 Å for N–O (1.21 to 1.28 Å long, and changing most at 1.26) and −0.07 to 0.00 Å for In–O (2.18 to 2.39 Å long, and changing most at 2.34).", "For the three strongest lines above 50 cm⁻¹, the sites with at least 15% of the kinetic energy are: O4 (31%), O3 (31%) and O5 (27%) in the A′ line at 1094 cm⁻¹; O6 (32%) and O9 (19%) in the A′ line at 77 cm⁻¹; O8 (24%) and O1 (22%) in the A′ line at 253 cm⁻¹. An element's sites are numbered in the structure's order.", "Polar modes are given at their transverse frequencies, with only the Raman area that is scattered within about 15 cm⁻¹ of those. Their longitudinal and oblique waves scatter at other frequencies, up to 1550 cm⁻¹, and are left out of the lines, the total and the shares.", "The remaining notes are on the crystal's structure and ground state.", "The crystal's relaxation moved far from the starting structure."]}, "run_times": {"this_property": ["r²SCAN DFPT Γ-point phonons, permittivity and Born charges with their ground state (26 atoms, 3×3×3 k-mesh, further k-points of its own for the field's response): 82 s on 16 vCPUs (AMD EPYC).", "r²SCAN DFPT Raman tensors and χ⁽²⁾ with their ground state (26 atoms, 2×2×2 k-mesh, 3×3×3 k-mesh for the density and further k-points of its own for the field's response): 2.2 min on 16 vCPUs (Intel Xeon).", "Together these used 57 vCPU-minutes."]}}